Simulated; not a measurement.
{"formula": "BaMg2Bi2", "space_group": "P-3m1", "property": "large polarons", "method": {"name": "r²SCAN+rVV10, by Fröhlich's model and Feynman's solution of it, from the band masses, the Born charges and the vibrations at Γ, with the response to a field in r²SCAN", "program": "dft", "known_error": "In our tests on six simple semiconductors and halides, the electrons' coupling lay within 20% of the value that follows from measurements in five (listed by Devreese, arXiv:cond-mat/0004497) and was half of it in CuCl (whose measured phonon we took from memory), and holes, edges of d or f bands and compounds of Pb, Bi or Po weren't tested."}, "notes": ["Spin–orbit coupling is left out. Where the edge is made of the p, d or f levels of Bi, it can change a mass severalfold, and the other values change with the mass.", "Masses are in electron masses, at the polar phonons' energy from each band edge, and α is the Fröhlich coupling. The model leaves out short-range forces, which can trap a carrier whatever its α.", "The remaining notes are on the crystal's structure and ground state.", "The ground state's two gaps alone don't show whether spin–orbit coupling has inverted the bands.", "Without spin–orbit coupling, the gap in r²SCAN+rVV10 of a compound of Pb, Bi or Po can be far wider than the real one, as it is in PbTe and Bi₂Te₃.", "With spin–orbit coupling a gap in r²SCAN+rVV10 is usually too narrow, unless the bands are inverted, so it needn't be nearer the real one than the gap without."], "caution": "Some of these results are doubtful; see the notes after them.", "values": {"electron_frohlich_coupling": 0.614, "electron_polaron_binding_meV": 12, "electron_polaron_mass_m_e": 0.37, "hole_frohlich_coupling": 0.511, "hole_polaron_binding_meV": 9.7, "hole_polaron_mass_m_e": 0.36, "mean_longitudinal_polar_phonon_meV": 19}, "structure": {"cell": {"a": 4.864, "c": 8.247}, "sites": [["Ba", "1a", 0, 0, 0], ["Mg", "2d", "1/3", "2/3", 0.3779], ["Bi", "2d", "1/3", "2/3", 0.7355]], "relaxed_in": "r²SCAN+rVV10", "starting_structure": "a measured one from the Crystallography Open Database"}, "ground_state": {"method": "r²SCAN+rVV10", "program": "dft", "energy_above_hull_meV_per_atom": 0, "magnetic_order": "none"}, "notes_on_the_results": {"notes": ["ε∞ is 10.51 and ε₀ is 16.0, and 1/ε∞ − 1/ε₀, as a mean over directions, is 0.0327. The longitudinal polar modes that screen most lie between 10 and 30 meV.", "Electrons, at M: the conductivity mass is 0.32, and α uses ⟨√m⟩² = 0.46. Summed over the polar modes, α is 0.61, and with a mean phonon of 19 meV the length √(ħ/2mω) is 21.0 Å. The polaron is bound by 11.7 meV, and its mass is 0.37. With the band's anisotropy, the coupling is taken to add to the polaron's mass as α = 0.86 would in a round band. By direction and band, the masses run from about 0.13 to 1.7 or more, so one mass stands for them only roughly. Another valley, 0.05 eV further from the gap, is left out.", "Holes, at Γ: the conductivity mass is 0.33, and α uses ⟨√m⟩² = 0.32, over 2 bands. Summed over the polar modes, α is 0.51, and with a mean phonon of 19 meV the length √(ħ/2mω) is 25.1 Å. The polaron is bound by 9.7 meV, and its mass is 0.36. With the band's anisotropy, the coupling is taken to add to the polaron's mass as α = 0.57 would in a round band. By direction and band, the masses run from about 0.066 to 1.2 or more, so one mass stands for them only roughly.", "With so narrow a calculated gap, ε∞ and a light band's mass can be far off, and the polarons' values with them.", "Spin–orbit coupling more than halves the gap in r²SCAN+rVV10, so these values, which leave it out, may be far off."]}, "run_times": {"this_property": ["r²SCAN+rVV10 finite-difference Γ-point phonons with their ground state (5 atoms, 196 k-points): 59 s on 16 vCPUs (AMD EPYC).", "r²SCAN DFPT permittivity and Born charges with their ground state (5 atoms, 196 k-points, 1,568-point k-mesh for the field's response in a reduced basis): 3.2 min on 16 vCPUs (AMD EPYC).", "r²SCAN+rVV10 single point with band energies, 5 runs (5 atoms, 75 k-points): from 4 s (bands at 4 k-points) to 7 s (bands at 98 k-points) on 4 vCPUs (AMD EPYC), summing to 25 s.", "Together these used 69 vCPU-minutes."]}}